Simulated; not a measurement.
{"formula": "Bi2Se3", "space_group": "C2/m", "property": "point defect", "of": {"defect": "Sn on Bi's site", "site": ["Bi", "4i", 0.0217, 0, 0.2916]}, "method": {"name": "r²SCAN+rVV10 supercell at one k-point, searched from several starting structures in PBEsol, corrected for its size, and set against HSE06's band edges", "program": "VASP 6.6.1, with our DFT code for the band edges and the permittivity, and pydefect 0.10.1 for the correction", "known_error": "Twenty donors' levels were 0.15 eV from measured ones on average, but the seven deeper than 0.1 eV were 0.4 off and the worst 1.4; formation energies were 0.5 eV off for Schottky and Frenkel pairs, nearly all in halides, and a like calculation of neutral oxygen vacancies was 0.8 eV off."}, "notes": ["Only the nearest neighbours are listed, so longer bonds may be left out.", "The remaining notes are on the crystal's structure and ground state.", "The ground state's two gaps alone don't show whether spin–orbit coupling has inverted the bands.", "Without spin–orbit coupling, the gap in r²SCAN+rVV10 of a compound of Pb, Bi or Po can be far wider than the real one, as it is in PbTe and Bi₂Te₃.", "With spin–orbit coupling a gap in r²SCAN+rVV10 is usually too narrow, unless the bands are inverted, so it needn't be nearer the real one than the gap without."], "caution": "Some of these results are doubtful; see the notes after them.", "values": {"host_band_gap_eV": 0.84, "stable_charges": [1, -1], "further_charges_may_be_stable": true, "transition_levels": [{"charges": "+1/-1", "above_valence_band_eV": 0.54, "below_conduction_band_eV": 0.3}], "formation_energy_with_fermi_level_at_valence_band_top_eV": {"+1": 0.61, "0": 1.19, "-1": 1.7}, "formation_energy_with_fermi_level_in_mid_gap_eV": 1.03, "growth_for_these_energies": {"favours_the_defect": "most", "chemical_potentials_from_elements_at_0_K_eV": {"Sn": -1.6, "Bi": -0.62}, "in_equilibrium_with": ["solid BiSe₂ from the Materials Project", "solid Bi₆SnSe₁₀ (structure by analogy)"]}, "capture_of_a_carrier": {"charge_before": -1, "captures": "hole", "zero_phonon_line_eV": 0.51, "relaxation_energy_eV": 0.22, "mean_phonon_energy_meV": 13, "huang_rhys_factor": 17.0, "classical_barrier_to_nonradiative_capture_eV": 0.09, "emission_peak_if_radiative_eV": 0.29, "emission_width_at_300_K_eV": 0.26}}, "structure": {"cell": {"a": 14.923, "b": 4.044, "c": 9.557, "beta": 93.8}, "sites": [["Bi", "4i", 0.0217, 0, 0.2916], ["Bi", "4i", 0.2331, 0, 0.6989], ["Se", "4i", 0.1705, 0, 0.1391], ["Se", "4i", 0.3597, 0, 0.5049], ["Se", "4i", 0.4323, 0, 0.1439]], "relaxed_in": "r²SCAN+rVV10", "starting_structure": "a calculated one from the Materials Cloud three-dimensional crystals database, as copied in the data set Massive Atomic Diversity"}, "ground_state": {"method": "r²SCAN+rVV10", "program": "our DFT code", "energy_above_hull_meV_per_atom": 62, "magnetic_order": "none"}, "notes_on_the_results": {"notes": ["Charges from +1 to −1 were calculated, in a supercell of 50 atoms whose images lie 9.6 Å apart. There, at one mean-value k-point, away from Γ, VASP relaxed eight defect structures with PBEsol, and then, with r²SCAN+rVV10, the best at each charge that the defect held. A relaxation stops, often at its first step in the second functional, once it is predicted to gain under 4 meV more in the first or 8 meV in the second, and that gain is counted. One that runs out of steps may have up to 50 meV left. The size correction (after Kumagai and Oba) uses a static permittivity of 14 to 81 by axis. Of two sites it is on the one that is lowest at a charge of −1, by 0.02 eV in PBEsol. Its other charges were started only there, and on another site its levels may differ.", "Aligned by the mean electrostatic potential, HSE06's valence-band top lies 0.17 eV below r²SCAN+rVV10's, and its conduction-band bottom 0.09 eV above r²SCAN+rVV10's, whose gap is 0.59 eV with the supercell's settings. These values leave out spin–orbit coupling, which narrows the ground state's gap by 0.23 eV. Unless it is said below, a deep level stays put while those edges move, so its depth changes by that edge's shift.", "The level (+1/−1) takes more than one electron at once, but there the charge 0 lies 0.03 eV higher, so near that a negative U isn't shown.", "At a charge of −1, it has 5 Se at 2.74 to 3.28 Å, where Bi had 5 Se at 2.74 to 3.25 Å. At a charge of +1, it has 5 Se at 2.56 to 2.86 Å, where Bi had 5 Se at 2.74 to 3.25 Å, and lies 0.5 Å off the site.", "At a charge of −1 the defect can capture a hole from the valence-band top, which frees 0.51 eV. The atoms then move, by 3.8 amu^½ Å in mass-weighted distance, and give 0.22 eV to phonons, so the emission peaks at 0.29 eV. Of that relaxation, 0.07 eV is the correction for the cell's size, mostly for the ions' polarisation beyond it. The motion and its forces are only those within the cell. By the forces that set off that motion, the phonons' mean energy is 13 meV, and so the Huang–Rhys factor is 17. That makes the band 0.13 eV wide at half its height in the cold, and 0.26 eV at 300 K. The two states' parabolas cross 0.09 eV up, which is the classical barrier to capture without light. Any error in HSE06's gap passes into these energies. This capture is at the level (0/−1), 0.51 eV above the valence-band top and 0.33 eV below the conduction-band bottom. That isn't among the levels above, since the state at a charge of 0 misses being stable by 0.03 eV where it comes nearest. In that state, with one unpaired electron and 59% of the atoms' spin on one Sn and two Se, it has 5 Se at 2.65 to 3.19 Å, where Bi had 5 Se at 2.74 to 3.25 Å. Stiff modes rule the phonons' mean energy, so the Huang–Rhys factor is a lower bound. In our tests in GaN, this method's emission peaks were 0.15 to 0.9 eV too low.", "Not every starting structure settled in the search for a distortion that traps an electron at a charge of +1, so a lower state at a charge of 0 may have been missed.", "The remaining notes are on the crystal's structure and ground state.", "The crystal lies 62 meV per atom above another structure of this formula, a measured one (COD 9011965) in space group R-3m."]}, "run_times": {"this_property": ["Our DFT code, r²SCAN single point, 2 runs (10 atoms): 9 s (40 k-points) and 14 s (144 k-points) on 4 vCPUs (AMD EPYC).", "Our DFT code, r²SCAN single point with band energies (10 atoms, 96 k-points, bands at 140 k-points): 14 s on 16 vCPUs (AMD EPYC).", "Our DFT code, r²SCAN single point with band energies, 5 runs (10 atoms): from 15 s (81 k-points, bands at 4 k-points) to 21 s (96 k-points, bands at 39 k-points) on 4 vCPUs (AMD EPYC), summing to 87 s.", "Our DFT code, HSE06 single point with band energies (10 atoms, 60 k-points, bands at 6 k-points): 3.0 min on 16 vCPUs (AMD EPYC).", "Our DFT code, r²SCAN DFPT Γ-point phonons, permittivity and Born charges with their ground state (10 atoms, 144 k-points, further k-points of its own for the field's response): 2.1 min on 16 vCPUs (AMD EPYC).", "pydefect, finite-size charge corrections, 8 runs: 2 to 4 s each on 4 vCPUs, summing to 22 s.", "Its runs, timed or not, include those on the perfect crystal, and any on an element, but not those behind its hull of competing phases."]}}